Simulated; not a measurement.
{"formula": "CeAuGe", "space_group": "P6_3mc", "property": "Bader charges", "method": {"name": "r²SCAN, with Bader's analysis of the density", "program": "our DFT code", "known_error": "In our tests on over 100 crystals, our DFT code's and VASP's mean charges of an element differed by 0.01 e in the median, and by about 0.3 e at most, in perchlorates, where our DFT code's match a calculation with all the electrons."}, "notes": ["A Bader charge is not an oxidation state: in a salt it's usually smaller, and in an alloy it also counts how the atoms share the space.", "Our own script averages the atoms' charges, and gives any maximum of the density on a bond between two like atoms of a non-metal or metalloid to those atoms.", "Electrons between the atoms, as in an electride, count as an atom's unless the density has a maximum there.", "The values leave out spin–orbit coupling.", "The remaining notes are on the crystal's structure and ground state.", "r²SCAN leaves the 4f electron of trivalent Ce at the Fermi level, which can make an insulator a metal. A partly filled 4f shell has several states in r²SCAN, and a calculation can end in one that is up to 0.1 eV per atom above the lowest.", "r²SCAN can give a metal moments that are too large, or that the real one lacks, and can choose the wrong order."], "caution": "The crystal's structure or ground state is in some doubt; see the notes after the results.", "structure": {"cell": {"a": 4.47, "c": 8.046}, "sites": [["Ce", "2a", 0, 0, 0], ["Au", "2b", "1/3", "2/3", 0.2355], ["Ge", "2b", "1/3", "2/3", 0.7744]], "relaxed_in": "r²SCAN", "starting_structure": "a measured one from the Crystallography Open Database"}, "values": {"mean_charges_e": {"Ce": 1.62, "Au": -1.06, "Ge": -0.57}, "mean_basin_volumes_Å3": {"Ce": 21.1, "Au": 26.0, "Ge": 22.5}}, "ground_state": {"method": "r²SCAN", "program": "our DFT code", "energy_above_hull_meV_per_atom": 0, "magnetic_order": "antiferromagnetic", "kind_of_order_is_decided_in_this_method": false}, "notes_on_the_results": {"notes": ["The remaining notes are on the crystal's structure and ground state.", "The magnetic order is undecided, since the states that were compared may fill their orbitals differently.", "Spin–orbit coupling takes the ground state's density of states at the Fermi level from 0.08 to 0.22 per eV per atom."]}, "run_times": {"this_property": ["Our DFT code, r²SCAN single point with Bader charges (12 atoms, 432 k-points, spin-polarised): 2.9 min on 16 vCPUs (AMD EPYC)."]}}